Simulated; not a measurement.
{"formula": "Sc3RuPt2Ga3", "space_group": "P-62m", "property": "electric field gradients and quadrupole couplings", "method": {"name": "r²SCAN", "program": "dft", "known_error": "These runs use's own PAW data, which differ from the ground state's."}, "notes": ["The gradients are for atoms at rest. Vzz is the tensor's principal value of largest size. A coupling is the size of eQVzz/h, for the isotope's tabulated quadrupole moment Q (Stone, IAEA, INDC(NDS)-0833, 2021).", "Spin–orbit coupling is left out, which can move the gradients at and beside Pt. In our tests it moved some heavy elements' by next to nothing, and Bi's in Bi₂Se₃ by over half.", "We haven't compared a gradient at Pt with measurement, so the known error doesn't cover it."], "caution": "Some of these results are doubtful; see the notes after them.", "structure": {"cell": {"a": 7.319, "c": 3.274}, "sites": [["Sc", "3f", 0.388, 0, 0], ["Ru", "1a", 0, 0, 0], ["Pt", "2d", "1/3", "2/3", 0.5], ["Ga", "3g", 0.7254, 0, 0.5]], "relaxed_in": "r²SCAN", "starting_structure": "a calculated one from the Open Quantum Materials Database"}, "values": {"sites": {"Sc": {"Vzz_1e21_V_per_m2": -1.35, "asymmetry": 0.7, "isotope": "45Sc", "quadrupole_coupling_size_MHz": 7.16, "highest_NQR_line_MHz": 1.46}, "Ru": {"Vzz_1e21_V_per_m2": 10.8, "asymmetry": 0.0, "isotope": "101Ru", "quadrupole_coupling_size_MHz": 120, "highest_NQR_line_MHz": 35.9}, "Pt": {"Vzz_1e21_V_per_m2": 39.3, "asymmetry": 0.0, "Vzz_axis": "along c"}, "Ga": {"Vzz_1e21_V_per_m2": 5.01, "asymmetry": 0.43, "isotope": "69Ga", "quadrupole_coupling_size_MHz": 20.7, "highest_NQR_line_MHz": 10.7}}}, "ground_state": {"method": "r²SCAN", "program": "dft", "energy_above_hull_meV_per_atom": 0, "magnetic_order": "none"}, "notes_on_the_results": {"notes": ["By Löwdin's projections in the DFT code, Pt's d orbitals hold 9.00 electrons, and dxy + dx²−y² − (dxz + dyz)/2 − dz² is −0.05, with z along the axis of Vzz. These counts move charge from anions to cations, so they compare only between sites with like neighbours, and to about 0.03 electron. A positive imbalance makes Vzz more positive, but uneven p orbitals, which aren't counted, often outweigh it.", "The gradient at Pt is what is left of large parts that cancel.", "At Sc, Ru and Ga, a coarser mesh of k-points may change the gradient by up to a quarter, or by 0.04 × 10²¹ V/m² where it is small."]}, "run_times": {"this_property": ["r²SCAN single point with electric field gradients (9 atoms, 3,025 k-points): 2.8 min on 4 vCPUs (Intel Xeon).", "r²SCAN single point with electric field gradients on a coarser k-mesh as a check (9 atoms, 1,539 k-points): 57 s on 4 vCPUs (Intel Xeon).", "r²SCAN single point (9 atoms, 735 k-points): 33 s on 4 vCPUs (AMD EPYC).", "Together these used 17 vCPU-minutes."]}}